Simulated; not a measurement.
{"step": "CHCHCHCHCO* + O* → CCHCHCHCO* + OH*", "face": "Rh(111)", "about": "Part of a network of reactions for the thermal atomic layer deposition of Rh on itself. The slab was cut from the crystal at rev-vdW-DF2's lattice (a = 3.811 Å), and is 6.6 Å thick, with its lowest 50% of atoms held. In rev-vdW-DF2's tests of this slab with Cl, CO and an adatom, a finer k-mesh than the energies' moved an energy of adsorption by up to 0.01 eV (0.6%), a wider cell (where the site was the same) by 0.04 eV (2.1%), and more held layers by 0.06 eV (3.0%), where the percentages are of those energies' mean size. The clean slab has no moment in rev-vdW-DF2, but r²SCAN+rVV10 has a magnetic state that is 3 meV an atom lower, which isn't used.", "method": "Plane-wave PAW DFT in our DFT code. rev-vdW-DF2 made the structures and vibrations, from starts that learned potentials proposed, and r²SCAN+rVV10, optB88-vdW and RPBE are single points on those structures. optB88-vdW is close kin to rev-vdW-DF2, so their agreement shows little, and RPBE has no dispersion, so it binds large fragments too weakly. A star marks what is adsorbed. Each fragment is alone in its cell on a clean face, where a film that grows is crowded and rough. Energies are electronic, with no zero-point energy unless they say so. The slab is Rh64, with its lowest 32 atoms held, in a cell of 1.01 nm² by 22.5 Å, with a dipole correction. Its k-mesh is 2×2 shifted for structures and 3×3 shifted for energies, which are extrapolated from a Gaussian smearing of 0.2 eV. Each energy had a search for lower electronic states. rev-vdW-DF2's also tested for a magnet, and the other methods have spin only where it found one. Wavenumbers are with the slab held still, so by the reduced mass the stretch of a bond to one of its atoms is too low, by up to about half where that atom is much the lighter. Reactants and products are each at their lowest found, and apart, from runs that aren't among those timed here. Atoms count as bonded within 1.22 times the sum of their covalent radii plus 0.1 Å, and hollows of different stacking aren't told apart.", "search": "The learned potential PET-MAD began 18 scans and 40 guesses with the bonds half made, and refined the lowest, which it also tried at 24 other places. Another learned potential climbed from 32 copies of the lowest tops. DFT tried 4 of the lowest paths, and a lower one may exist. Moves between sites and conformers are taken to be faster than the step. One calculator jumped between all these structures, which is the likely cause of any warning on its trajectory's energy.", "known_errors": ["Against 15 barriers of small molecules on Ru, Rh, Ir and NiAl, derived from measurements (three are those of functionals that match molecular beams, one of them RPBE), the mean absolute error was 0.41 eV (46% of the mean size) in rev-vdW-DF2, 0.50 (55%) in r²SCAN+rVV10, 0.35 (39%) in optB88-vdW and 0.16 (18%) in RPBE. On average rev-vdW-DF2 put the 7 from the gas 0.56 eV (77%) too low, the 5 splittings on the surface 0.29 eV (31%) too low and the 3 recombinations 0.28 eV (22%) too high. In rev-vdW-DF2, 29 differences between them of over 0.2 eV (0.87 on average) were 58% off, and 86% had the right sign. So rev-vdW-DF2 missed our pass mark (0.2 eV and 25%, with differences under 50% off and 85% right in sign). RPBE met it. Trends between faces are barely tested. No measured case had a halogen, a precursor or a large ligand, or was on Mo or a silicide.", "A random 162 steps were searched again on PET-MAD alone, about three times as hard and from another seed. In rev-vdW-DF2 its top was over 0.1 eV lower (about 14% of a typical barrier) in 24, and that much higher in 11. Only 10 of the lower ones were converged saddles that lead to the products, and those were at most 0.5 eV lower.", "As a test of the program alone, VASP made r²SCAN+rVV10 single points on the same structures for 1099 steps of smaller fragments without spin. Its barriers differed from our DFT code's by a mean 0.004 eV (0.6% of their mean size), and by at most 0.03."], "outcome": "The top is a saddle that was converged on DFT's forces, with a negative curvature along its mode. DFT relaxations from its two sides gave the structures before and after it. Those could stop at 0.05 eV/Å, so either may be a shelf and no true minimum.", "top_above_the_reactants_eV": {"rev-vdW-DF2": 1.5, "r²SCAN+rVV10": 1.6, "optB88-vdW": 1.53, "RPBE": 1.5, "range": "0.10 eV, 7% of their mean size (0.10 eV without RPBE)"}, "reaction_energy_eV": {"rev-vdW-DF2": 0.3, "r²SCAN+rVV10": 0.19, "optB88-vdW": 0.34, "RPBE": 0.36, "range": "0.17 eV, 57% of their mean size (0.15 eV without RPBE)", "signs": "agree"}, "rates": {"about": "By transition-state theory, at kT/h over the highest in free energy of the top and the two sides, with no tunnelling, diffusion or count of equivalent paths. Where two fragments meet, a constant is per site, and is to be multiplied by both coverages. The adsorbate's atoms vibrate harmonically on a rigid slab, with imaginary modes and those under 50 cm⁻¹ raised to that, which understates the entropy of what is loosely bound.", "°C": [200, 300, 400], "forward": {"rev-vdW-DF2_zero_point_change_to_the_top_eV": -0.15, "rev-vdW-DF2_prefactor_over_the_top_at_300_°C_per_s": "1.3e+13", "log10_rate_constant_per_s": {"rev-vdW-DF2": [-1.4, 1.2, 3.1], "r²SCAN+rVV10": [-2.5, 0.3, 2.3], "optB88-vdW": [-1.7, 1.0, 2.8], "RPBE": [-1.4, 1.2, 3.0], "range": [1.1, 0.9, 0.8], "range_without_RPBE": [1.1, 0.9, 0.8]}}, "backward": {"rev-vdW-DF2_zero_point_change_to_the_top_eV": -0.14, "rev-vdW-DF2_prefactor_over_the_top_at_300_°C_per_s": "4.1e+12", "log10_rate_constant_per_s": {"rev-vdW-DF2": [1.3, 3.2, 4.7], "r²SCAN+rVV10": [-1.0, 1.4, 3.1], "optB88-vdW": [1.4, 3.4, 4.8], "RPBE": [1.9, 3.8, 5.1], "range": [2.9, 2.4, 2.0], "range_without_RPBE": [2.4, 2.0, 1.7]}}}, "in_rev-vdW-DF2": {"apart": {"CHCHCHCHCO*": "C to 2 Rh; C to 1 Rh (×3); C to 3 Rh; O to 1 Rh", "O*": "O to 3 Rh", "CCHCHCHCO*": "C to 3 Rh (×2); C to 1 Rh (×3); O to 1 Rh", "OH*": "O to 3 Rh"}, "along_the_path": {"before": {"eV_against_the_top_on_the_structures_mesh": -1.48, "parting_C1–H2_Å": 1.1, "forming_H2–O11_Å": 2.89, "bonded": "C to 2 Rh; C to 1 Rh (×3); C to 3 Rh; O to 1 Rh; O to 3 Rh"}, "top": {"eV_against_the_top_on_the_structures_mesh": 0.0, "parting_C1–H2_Å": 1.4, "forming_H2–O11_Å": 1.29, "bonded": "C to 2 Rh; C to 1 Rh (×3); C to 3 Rh; O to 1 Rh; O to 2 Rh"}, "after": {"eV_against_the_top_on_the_structures_mesh": -1.1, "parting_C1–H2_Å": 2.91, "forming_H2–O11_Å": 0.98, "bonded": "C to 3 Rh (×2); C to 1 Rh (×3); O to 1 Rh; O to 2 Rh"}}, "at_the_top": {"bonds_to_the_slab_Å": {"C1–Rh(s)": [2.0, 2.04], "C3–Rh(s)": [2.2], "C5–Rh(s)": [2.22], "C7–Rh(s)": [2.18], "C9–Rh(s)": [2.06, 2.22, 2.44], "O10–Rh(s)": [2.1], "O11–Rh(s)": [1.98, 2.07]}, "own_bonds_Å": {"C1–H2": 1.4, "C1–C3": 1.43, "C3–C5": 1.43, "C5–C7": 1.45, "C7–C9": 1.44, "C9–O10": 1.28}, "bader_charge_e": -1.21, "bader_charges_e": {"C1": -0.38, "C3": -0.07, "C5": -0.06, "C7": -0.06, "C9": 0.59, "O10": -1.01, "O11": -0.83}, "work_function_eV": {"clean": 5.43, "with_it": 5.06}, "d_band_centre_of_the_bonded_atoms_when_clean_eV": -1.77, "largest_move_of_a_slab_atom_Å": 0.28, "wavenumbers_cm-1": "1717i 130 144 202 280 289 308 331 348 396 437 452 481 497 551 558 755 800 825 900 938 1002 1040 1121 1160 1262 1279 1347 1377 1396 3021 3032 3067", "structure_Å": "C1 0.00 0.00 1.58; H2 1.37 0.10 1.86; C3 -1.05 -0.77 2.17; H4 -0.79 -1.72 2.66; C5 -2.41 -0.32 2.27; H6 -3.11 -0.98 2.78; C7 -2.80 1.08 2.18; H8 -3.62 1.42 2.82; C9 -1.87 2.07 1.70; O10 -1.87 3.30 2.07; O11 2.60 0.37 1.60; Rh(s) 0.77 -0.92 -0.03; Rh(s) -0.51 1.48 0.28; Rh(s) -1.97 -0.93 0.18; Rh(s) -3.27 1.47 0.09; Rh(s) -1.88 3.86 0.04; Rh(s) 3.44 -0.83 0.14; Rh(s) 2.19 1.53 0.04"}}, "run_times": ["a search for a fragment's poses with the learned potential PET-MAD (74 atoms): 436 s on 16 vCPUs (AMD EPYC).", "a search for a step's saddles with the learned potential PET-MAD (75 atoms): 1,311 s on 16 vCPUs (AMD EPYC).", "rev-vdW-DF2 search for a saddle and its ends in our DFT code, with the learned potential PET-MAD choosing the steps, 2 runs (75 atoms): 361 to 664 s each on 16 vCPUs (AMD EPYC).", "rev-vdW-DF2 relaxation of a slab in our DFT code (64 atoms): 27 s on 16 vCPUs (AMD EPYC).", "rev-vdW-DF2 single point on a slab in our DFT code, with a search for lower electronic states, 3 runs (64 to 75 atoms): 21 to 254 s each on 16 vCPUs (AMD EPYC).", "r²SCAN+rVV10 single point on a slab in our DFT code, with a search for lower electronic states, 2 runs (64 to 75 atoms): 103 to 143 s each on 16 vCPUs (AMD EPYC).", "optB88-vdW single point on a slab in our DFT code, with a search for lower electronic states, 2 runs (64 to 75 atoms): 43 to 44 s each on 16 vCPUs (AMD EPYC).", "RPBE single point on a slab in our DFT code, with a search for lower electronic states, 2 runs (64 to 75 atoms): 26 to 46 s each on 16 vCPUs (AMD EPYC).", "searches for saddles and their ends with a learned potential, and not DFT (75 atoms): 12 s on one shared H100.", "rev-vdW-DF2 force constants of an adsorbate by finite differences in our DFT code, 2 runs (75 atoms): 366 to 498 s each on 16 vCPUs (AMD EPYC)."]}